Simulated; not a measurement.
{"material": "amorphous Nb₄₁Ti₃₈Ta₂₁ oxide", "family": "optical oxide films and glasses", "design": {"base": "Nb", "second": "Ti", "second_percent": 38, "third": "Ta", "third_percent": 21, "fourth": null, "fourth_percent": 0}, "nominal_atomic_percent": {"Nb": 12.39, "O": 69.79, "Ta": 6.34, "Ti": 11.48}, "method": "The learned potential PET-MAD-S 1.6 cooled 6 melts of about 98 atoms (starting temperature 3400 to 3900 K) at 74 to 87 K/ps, with its pressure corrected to DFT's, to 45% of their starting temperature, and then to 300 K in a few ps. r²SCAN+rVV10 then relaxed each glass's atoms and volume at 0 K. Springs kept the hot anions from pairing. So fast a quench leaves more disorder than a real glass has, and the composition may really crystallise or unmix. VASP then calculated the cells in r²SCAN+rVV10 at one k-point, without spin. A cell counts as relaxed if no force is over 0.15 eV/Å. A learned potential proposes how the ions follow a strain or a field, and directions in which it slides are pinned. That can leave one cell's modulus a fifth too high. The moduli are Voigt's averages, an upper bound. Neighbours are counted within 1.32 times the cation's usual distance to its three nearest anions, and their means are over the cations. The mean bond length averages each kind of bond's median. The formation energy is from the elements' crystals and molecules, whose runs had their own cutoff and k-meshes, with no correction. The electrons' responses are plain r²SCAN's. The spectrum is of independent electrons on a finer mesh, with the empty bands raised by HSE06's shift. Tauc's line is fitted where α is 30,000 to 200,000 per cm, and no gap is given where it ends well below the cells' lowest transitions. The index is at 633 nm, from ε∞ in a finite field, with that spectrum's dispersion.", "check_against_measurements": {"summary": "Against measurements on dense films and bulk glasses of oxides and oxynitrides, this method's mean error, and its root-mean-square error in a change, were: density 1% low and 5% (45 cases); Young's modulus 18% low and 21% (29 cases); index 1% high and 3% (34 cases); dielectric constant κ 3% low and 37% (76 cases); Tauc gap 13% low and 23% (31 cases, and 1 with no value). Over amorphous materials of all sorts, they were 1% high and 2% for 50 bond lengths, and 1% high and 13% for 53 coordination numbers. No formation energy or thermal conductivity was compared.", "properties": {"density": {"bar": "met", "least_change_taken_as_resolved": "12%"}, "Young's modulus": {"bar": "missed, with an error in a change of 21% (23% among films), against a bar of 11% and 64% for predicting no change", "least_change_taken_as_resolved": "26%"}, "refractive index": {"bar": "missed, with an error in a change of 4.1% among films, against a bar of 3.5% and 19% for predicting no change", "least_change_taken_as_resolved": "7%"}, "dielectric constant κ": {"bar": "missed, with an error in a change of 37% (45% among films), against a bar of 15% and 90% for predicting no change", "least_change_taken_as_resolved": "57%"}, "Tauc gap": {"bar": "missed, with an error in a change of 23%, against a bar of 9% and 39% for predicting no change", "least_change_taken_as_resolved": "26%"}, "mean bond length": {"bar": "missed, with an error in a change of 2.7% among films, against a bar of 2% and 22% for predicting no change", "least_change_taken_as_resolved": "4%"}, "mean coordination number": {"bar": "missed, with an error in a change of 13% (15% among films), against a bar of 10% and 69% for predicting no change", "least_change_taken_as_resolved": "17%"}}}, "density_g_per_cm3": {"mean": 5.032, "standard_error": 0.067, "cells": 6}, "youngs_modulus_gpa": {"mean": 99.026, "standard_error": 2.908, "cells": 6}, "refractive_index": {"mean": 2.265, "standard_error": 0.029, "cells": 4}, "static_dielectric_constant": {"mean": 26.325, "standard_error": 1.955, "cells": 4}, "tauc_gap_ev": {"mean": 4.138, "standard_error": 0.013, "cells": 4}, "mean_coordination": {"mean": 5.64, "standard_error": 0.056, "cells": 6}, "mean_bond_length_angstrom": {"mean": 1.955, "standard_error": 0.004, "cells": 6}, "formation_energy_ev_per_atom": {"mean": -3.042, "standard_error": 0.004, "cells": 6}, "reuss_lower_bound_on_youngs_modulus_gpa": 87.714, "neighbours": {"Nb": {"O": {"number": 5.753, "median_distance_angstrom": 1.977}}, "O": {"Nb": {"number": 1.022, "median_distance_angstrom": 1.977}, "Ta": {"number": 0.535, "median_distance_angstrom": 1.972}, "Ti": {"number": 0.886, "median_distance_angstrom": 1.918}}, "Ta": {"O": {"number": 5.946, "median_distance_angstrom": 1.972}}, "Ti": {"O": {"number": 5.353, "median_distance_angstrom": 1.918}}}, "spectrum": {"note": "Near and below the gap it includes the defect states that so fast a quench leaves.", "photon_energy_ev": [3.1, 3.6, 4.1, 4.6, 5.1, 5.6, 6.1, 6.6, 7.1], "epsilon_2": [0.0, 0.0, 0.024, 0.973, 3.625, 5.905, 6.469, 6.27, 5.75]}, "notes_on_the_results": {"remarks": ["HSE06's highest filled and lowest empty levels at Γ, which may be a defect's, lie 4.10, 4.16, 4.20, 4.15 eV apart in the cells. It puts the six levels on each side of the gap 1.12 eV further apart, on average, than r²SCAN does.", "Tauc's line is fitted to the cells' mean r²SCAN spectrum of independent electrons, raised by that much, where α is 30,000 to 200,000 cm⁻¹. α first reaches 10,000 cm⁻¹ at 4.30 eV and 100,000 cm⁻¹ at 4.70 eV.", "The cells' own indices are 2.294, 2.178, 2.297, 2.291, and those cells' mean density is 5.042 g/cm³."]}, "run_times": ["melt and quench on the learned potential PET-MAD-S 1.6 (with VASP's single points, to correct its pressure), 6 runs (96 to 103 atoms): 7,765 to 8,963 s each on 4 vCPUs (AMD EPYC).", "r²SCAN+rVV10 relaxation in VASP, 6 runs (96 to 103 atoms): 558 to 3,158 s each on 16 vCPUs (AMD EPYC, Intel Xeon).", "r²SCAN response to a field in VASP, 4 runs (96 to 103 atoms): 1,750 to 3,308 s each on 16 vCPUs (AMD EPYC, Intel Xeon).", "r²SCAN+rVV10 force constants in VASP, 4 runs (96 to 103 atoms): 674 to 1,172 s each on 16 vCPUs (AMD EPYC).", "r²SCAN+rVV10 elastic constants in VASP, 6 runs (96 to 103 atoms): 904 to 1,468 s each on 16 vCPUs (AMD EPYC, Intel Xeon).", "HSE06 levels in VASP, 4 runs (96 to 103 atoms): 231 to 361 s each on 16 vCPUs (AMD EPYC, Intel Xeon).", "r²SCAN optical spectrum in VASP, 4 runs (96 to 103 atoms): 672 to 1,043 s each on 16 vCPUs (AMD EPYC, Intel Xeon)."]}